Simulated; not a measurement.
{"formula": "ScWN3", "space_group": "R3c", "property": "band gap", "method": {"name": "HSE06, without phonons or spin–orbit coupling, but for the values that name the coupling", "program": "dft", "known_error": "In our tests on 150 semiconductors to which it gave 1 to 4 eV, HSE06 missed the measured gap by 0.3 eV on average, and was up to about 1 eV too narrow in ionic ones."}, "notes": ["HSE06's band edges were sought on its k-mesh, at points where the ground state's bands lie at or near their edges, and where its own levels pointed to a narrower gap. So a place that symmetry doesn't fix is usually taken from those bands, and is only rough.", "The change that spin–orbit coupling makes to the gap is from HSE06 made self-consistent with it.", "In our tests on 16 gaps under 4 eV, HSE06 with the coupling was 0.2 eV narrower than measured on average, and it can be 1 eV narrower in an ionic crystal.", "Coordinates of k are in the reciprocal axes of the conventional cell."], "structure": {"cell": {"a": 5.318, "c": 14.16}, "sites": [["Sc", "6a", 0, 0, 0], ["W", "6a", 0, 0, 0.2207], ["N", "18b", 0.0545, 0.3402, 0.2782]], "relaxed_in": "r²SCAN", "starting_structure": "a calculated one from the Alexandria database"}, "values": {"band_gap_eV": 2.45, "gap_type": "indirect", "valence_top_at": "near k = (0.38, 0, 0.29)", "conduction_bottom_at": "near k = (0.31, 0.31, 0.01)", "least_direct_gap_eV": 2.52, "least_direct_gap_at": "near k = (0.31, 0.31, 0.01)", "band_gap_with_spin_orbit_eV": 2.34, "least_direct_gap_with_spin_orbit_eV": 2.38}, "ground_state": {"method": "r²SCAN", "program": "dft", "energy_above_hull_meV_per_atom": 49, "band_gap_eV": 1.81, "band_gap_with_spin_orbit_eV": 1.7, "magnetic_order": "none"}, "run_times": {"this_property": ["HSE06 single point with band energies, 2 runs (10 atoms): 16 s (50 k-points, bands at 3 k-points) and 23 s (108 k-points, bands at 6 k-points) on 16 vCPUs (AMD EPYC).", "HSE06+SOC single point with band energies (10 atoms, 50 k-points, bands at 3 k-points): 85 s on 16 vCPUs (AMD EPYC).", "Together these used 33 vCPU-minutes."]}}